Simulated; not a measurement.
{"film": "amorphous SrTiO₃", "guest": "La", "charge": "+3", "method": "Plane-wave PAW DFT in our DFT code, at Γ, in fixed periodic cells with one added atom of the guest. Many starts were proposed by a learned potential, and r²SCAN found every structure here, with a cutoff of 330 eV, coarse grids and a held total spin. Energies are single points at those structures, with a free spin and the program's search for lower electronic states, in r²SCAN, r²SCAN+rVV10 and PBEsol at 570 eV, and in HSE06 and DD-PBE0 at 510 eV. (The cutoffs are smooth, and the program's warnings quote their upper ends, 10% higher.) Another method may prefer another site, spin or path than r²SCAN's. DD-PBE0 is PBE0 with 1/ε∞ of exact exchange, here 0.26. A full shell with a wide gap was tested for a magnetic state only in r²SCAN. There is no spin–orbit coupling, and no thermal or zero-point term. A cell's highest filled and lowest empty Kohn–Sham levels are given where they lie at the guest, shifted for its images, which can put them outside the gap.", "cells": "The film is modelled by 6 periodic cells, with no surface, which were chosen from 8 for a low energy and a wide gap. First the learned potential PET-MAD-S 1.6 quenched them from the melt at a median rate of about 60 K/ps, with springs to keep hot anions from pairing. r²SCAN, in an earlier build of our DFT code, then aged each by keeping whichever of over 100 local disturbances lowered it, and r²SCAN+rVV10 relaxed it to zero stress. This record uses 2 of them.", "check_against_measurements": "This film and charge haven't been checked. In the method's main check, which it missed, singly charged ions' barriers in SiO₂ and As₂Se₃ were about a quarter too low. Six looser comparisons were from 56% too low to 31% too high, and four disputed or doubtful measurements were missed by factors of 2 to 9.", "known_errors": "Cells' barriers scatter by a median 21% of their mean. A missed chain leaves a barrier too high, and a missed site too low. Searched twice as hard from another seed, 11 barriers under 2.8 eV moved by a mean of 7% (37% at worst). Higher ones are usually too high: 11 moved by a mean of 12% (39% at worst), mostly downwards. The RPA, at r²SCAN's structures, differed from 113 full shells' barriers by a mean of 4%, and VASP's r²SCAN from 14 barriers by 1%. In cells four times as large, 9 barriers at charge +1 moved by a mean of 1.4%, and 3 other saddles weren't found again. Real films have rarer and deeper traps, and other defects, than a few small cells do.", "film_alone": {"atoms_in_a_cell": {"O": 63, "Sr": 21, "Ti": 21}, "density_g_per_cm3": 4.22, "r²SCAN_permittivity_at_Γ_as_a_median_of_three_cells": {"static": 15.32, "optical": 3.8}, "gap_at_Γ_eV": {"r²SCAN": 3.57, "r²SCAN+rVV10": 3.56, "PBEsol": 3.17, "HSE06": 4.8, "DD-PBE0": 5.67}}, "definitions": "A cell's barrier is the highest top on the lowest chain of hops found that takes the guest from its lowest site to a site at least 10 Å away, and counts from the lowest site. The search, in r²SCAN, pulled the guest from the low sites in many directions, ran elastic bands between some of them, converged the saddles that mattered, and relaxed to both sides of each. The other methods were run only at the first site and r²SCAN's one or two highest tops, so they can miss their own highest. It's that atom's own barrier, with no field and no other defect. The charge is the whole cell's, and the barrier has no correction for its images. The film's strain energy is that of its atoms as they stand, with the guest taken away, over the untouched film. Its lasting change compares the last site with the first, each emptied and relaxed. Two of the film's atoms count as bonded up to 0.33 Å over their covalent radii's sum, unless both are Si, Ge, B or P and they share two or more N, O or C neighbours. A bond is listed as broken or made only if their distance also changes by over 0.5 Å, and a metal's contacts with metals, Si or Ge aren't listed.", "this_charge's_mean_energy_over_the_stablest_at_mid-gap_eV": {"r²SCAN": 0.0, "HSE06": 0.0}, "mean_barrier_eV": {"r²SCAN": 4.5, "r²SCAN+rVV10": 4.51, "PBEsol": 3.99, "HSE06": 4.47, "DD-PBE0": 4.5}, "methods_spread_percent_of_r²SCAN's": 12, "methods_agree_on_the_cells'_order": true, "rates": {"about": "log₁₀ of the rate a second of such a move, from each method's mean barrier, with an assumed prefactor of 10¹³ a second, no field, and the film and the charge unchanged. An error of 0.2 eV is 1.5 powers of ten at 400 °C.", "100 °C": {"r²SCAN": -47.8, "r²SCAN+rVV10": -47.9, "PBEsol": -40.9, "HSE06": -47.4, "DD-PBE0": -47.8, "r²SCAN's_slowest_and_fastest_cells": [-58.8, -36.8]}, "400 °C": {"r²SCAN": -20.7, "r²SCAN+rVV10": -20.8, "PBEsol": -16.9, "HSE06": -20.5, "DD-PBE0": -20.7, "r²SCAN's_slowest_and_fastest_cells": [-26.8, -14.6]}}, "by_cell": {"cell 1": {"search": "5 paths that a learned potential proposed, 216 pulls and 8 bands met 172 sites and 33 converged saddles, in 16,956 force calls, of which the last 5,263 gained little or nothing.", "barrier_eV": {"r²SCAN": 5.31, "r²SCAN+rVV10": 5.32, "PBEsol": 4.78, "HSE06": 5.36, "DD-PBE0": 5.38}, "r²SCAN": {"lowest_site": {"film's_bonds_changed": {"broken": {"Sr–O": 23, "Ti–O": 2}, "made": {"Sr–O": 19, "Ti–O": 2}}, "neighbours_Å": "O 2.39, O 2.45, O 2.48, O 2.54, O 2.55, O 2.59", "guest's_Bader_charge_e": 2.22, "cell's_moment_μB": 0, "film's_strain_energy_eV": 5.18, "atoms_within_3.6_Å_of_the_guest_xyz": "O -0.41 -2.34 0.28; O 0.63 -0.46 -2.32; O 2.18 -1.16 0.21; O 0.62 0.58 2.40; O -2.43 0.68 0.39; O 0.31 2.32 -1.11; O -2.14 1.31 -2.24; Ti 3.53 -0.06 0.61"}, "highest_top": {"distance_from_the_lowest_site_Å": 7.5, "film's_bonds_changed_since_then": {"broken": {"Sr–O": 31, "Ti–O": 7}, "made": {"Ti–O": 7, "Sr–O": 33}}, "neighbours_Å": "O 2.19, O 2.31, O 2.32, O 2.50, O 2.64, O 2.72, O 3.10", "guest's_Bader_charge_e": 2.1, "cell's_moment_μB": 0, "film's_strain_energy_eV": 8.58, "atoms_within_3.6_Å_of_the_guest_xyz": "O 0.19 -1.96 0.96; O -2.26 -0.46 -0.05; O 1.48 1.76 0.30; O 2.16 -0.47 -1.17; O 0.86 0.14 2.50; O -0.95 2.53 -0.26; O -0.58 0.05 -3.04; Ti 2.67 1.29 -1.11; Ti -1.13 -2.02 2.23; Ti 0.35 3.15 1.07; Sr -2.62 1.16 -1.82; O -1.72 -0.44 2.89; Ti -2.60 -2.13 -0.58; O -1.19 -2.99 -1.29; Ti 2.33 1.10 2.51"}, "hops": [{"top_eV": 3.06, "top_is": "the highest point of a pull or a band, as no saddle converged", "neighbours_at_the_top_Å": "O 2.18, O 2.18, O 2.28", "next_site_eV": 0.12, "neighbours_there_Å": "O 2.36, O 2.47, O 2.49, O 2.55, O 2.56, O 2.65, O 2.77", "guest_moves_Å": 0.2, "film's_largest_move_Å": 1.4}, {"top_eV": 4.55, "top_is": "the highest point of a pull or a band, as no saddle converged", "neighbours_at_the_top_Å": "O 2.12, O 2.34, O 2.35, O 2.47, O 2.47, O 3.02", "next_site_eV": 0.33, "neighbours_there_Å": "O 2.31, O 2.47, O 2.47, O 2.49, O 2.63, O 2.81, O 2.94", "guest_moves_Å": 0.2, "film's_largest_move_Å": 1.7, "lesser_sites_passed": 2}, {"top_eV": 3.16, "neighbours_at_the_top_Å": "O 2.19, O 2.31, O 2.40, O 2.44, O 2.99", "next_site_eV": 0.3, "neighbours_there_Å": "O 2.28, O 2.37, O 2.38, O 2.44, O 2.58, O 2.67, O 2.84", "guest_moves_Å": 2.9, "film's_largest_move_Å": 4.3, "lesser_sites_passed": 2}, {"top_eV": 4.83, "top_is": "the highest point of a pull or a band, as no saddle converged", "neighbours_at_the_top_Å": "O 2.23, O 2.41, O 2.43, O 2.48, O 2.59, O 2.77, O 3.04", "next_site_eV": 0.23, "neighbours_there_Å": "O 2.34, O 2.37, O 2.39, O 2.47, O 2.51, O 2.65, O 2.68", "guest_moves_Å": 0.2, "film's_largest_move_Å": 1.3}, {"top_eV": 5.31, "neighbours_at_the_top_Å": "O 2.19, O 2.31, O 2.32, O 2.50, O 2.64, O 2.72, O 3.10", "next_site_eV": 2.06, "neighbours_there_Å": "O 2.35, O 2.37, O 2.42, O 2.47, O 2.61, O 2.71, O 2.88", "guest_moves_Å": 6.3, "film's_largest_move_Å": 4.2, "lesser_sites_passed": 5}, {"top_eV": 4.64, "top_is": "the highest point of a pull or a band, as no saddle converged", "neighbours_at_the_top_Å": "O 2.25, O 2.36, O 2.36, O 2.45, O 2.51, O 2.85, Sr 3.16", "next_site_eV": 3.21, "neighbours_there_Å": "O 2.38, O 2.39, O 2.42, O 2.46, O 2.50, O 2.67", "guest_moves_Å": 3.7, "film's_largest_move_Å": 3.5, "lesser_sites_passed": 4}], "film's_bonds_changed_at_the_end": {"broken": {"Ti–O": 7, "Sr–O": 33}, "made": {"Sr–O": 32, "Ti–O": 8}}, "lasting_change_in_the_film_eV": -0.12}}, "cell 2": {"search": "5 paths that a learned potential proposed, 167 pulls and 12 bands met 89 sites and 13 converged saddles, in 8,661 force calls, of which the last 4,886 gained little or nothing.", "barrier_eV": {"r²SCAN": 3.69, "r²SCAN+rVV10": 3.7, "PBEsol": 3.2, "HSE06": 3.59, "DD-PBE0": 3.62}, "r²SCAN": {"lowest_site": {"film's_bonds_changed": {"broken": {"Sr–O": 9, "Ti–O": 1}, "made": {"Sr–O": 11}}, "neighbours_Å": "O 2.37, O 2.40, O 2.45, O 2.46, O 2.46, O 2.53, O 2.69, O 3.16", "guest's_Bader_charge_e": 2.16, "cell's_moment_μB": 0, "film's_strain_energy_eV": 4.98, "atoms_within_3.6_Å_of_the_guest_xyz": "O -1.65 -0.34 1.66; O -0.13 0.22 -2.38; O 1.70 -1.49 0.95; O 2.07 1.31 -0.17; O -0.37 2.39 -0.47; O -0.05 -2.31 -1.02; O -2.31 -0.90 -1.03; O 1.07 0.21 2.97; Ti -2.03 0.02 -2.59; Sr -0.59 -2.68 1.96; Ti 1.53 2.88 -0.87; Ti 0.62 -1.48 -3.10; O -2.70 1.58 -1.70; Ti 1.53 -3.20 -0.44; Sr -1.05 1.91 2.85; O 2.27 -1.61 -2.26"}, "highest_top": {"distance_from_the_lowest_site_Å": 1.5, "film's_bonds_changed_since_then": {"broken": {"Sr–O": 10, "Ti–O": 1}, "made": {"Sr–O": 8, "Ti–O": 2}}, "neighbours_Å": "O 2.17, O 2.40, O 2.42, O 2.57, O 2.58, O 2.61, O 3.32", "guest's_Bader_charge_e": 2.07, "cell's_moment_μB": 0, "film's_strain_energy_eV": 6.35, "atoms_within_3.6_Å_of_the_guest_xyz": "O 0.05 -0.50 2.12; O 1.58 1.72 -0.54; O -1.73 -1.05 -1.32; O 1.01 -0.05 -2.36; O -0.95 1.55 -1.83; O 1.62 -1.97 -0.54; Ti -0.88 -0.17 -2.73; Ti 0.92 2.14 -2.30; O -2.83 -1.01 1.43; Sr 3.33 -0.13 -0.16; O -2.24 1.40 2.12; Ti -1.65 -0.64 2.96; Ti -1.12 -3.04 -1.41; Sr 0.48 1.90 2.95; Sr 1.09 -2.74 2.04"}, "hops": [{"top_eV": 3.69, "neighbours_at_the_top_Å": "O 2.17, O 2.40, O 2.42, O 2.57, O 2.58, O 2.61, O 3.32", "next_site_eV": 0.44, "neighbours_there_Å": "O 2.30, O 2.39, O 2.51, O 2.55, O 2.67, O 2.73, O 2.73, O 2.82", "guest_moves_Å": 4.7, "film's_largest_move_Å": 3.6, "lesser_sites_passed": 1}, {"top_eV": 1.68, "neighbours_at_the_top_Å": "O 2.22, O 2.30, O 2.33, O 2.40, O 2.86, Sr 3.13", "next_site_eV": 1.42, "neighbours_there_Å": "O 2.31, O 2.32, O 2.36, O 2.47, O 2.53, O 2.90, O 3.00, Sr 3.10, Sr 3.19, O 3.26", "guest_moves_Å": 2.6, "film's_largest_move_Å": 1.1, "lesser_sites_passed": 1}, {"top_eV": 3.16, "neighbours_at_the_top_Å": "O 2.21, O 2.37, O 2.40, O 2.45, O 2.47, O 2.81, Sr 3.15, Sr 3.24", "next_site_eV": 1.58, "neighbours_there_Å": "O 2.34, O 2.37, O 2.40, O 2.43, O 2.43, O 2.85, O 2.88, O 3.10", "guest_moves_Å": 4.3, "film's_largest_move_Å": 2.2, "lesser_sites_passed": 3}, {"top_eV": 2.86, "neighbours_at_the_top_Å": "O 2.26, O 2.29, O 2.38, O 2.42, O 2.60, O 2.76", "next_site_eV": 2.03, "neighbours_there_Å": "O 2.28, O 2.28, O 2.32, O 2.51, O 2.63, O 2.66", "guest_moves_Å": 2.2, "film's_largest_move_Å": 2.1}], "film's_bonds_changed_at_the_end": {"broken": {"Sr–O": 12, "Ti–O": 1}, "made": {"Sr–O": 13}}, "lasting_change_in_the_film_eV": -1.77}}}, "doubts": ["Some of these results are doubtful; see the notes after them."], "notes_on_the_results": {"doubts": ["In cell 1 the guest leaves the film damaged, so a lower way probably exists, which may be a collective one."]}, "run_times": ["further relaxations at one charge, in r²SCAN at the searches' cutoff, in our DFT code, 2 runs (106 atoms): 2,445 to 4,531 s each on 8 vCPUs (Intel Xeon).", "a stretch of the search for hops, in r²SCAN at the searches' cutoff, in our DFT code, 6 runs (106 atoms): 3,312 to 7,788 s each on 16 vCPUs (AMD EPYC, AMD EPYC 9755, Intel Xeon).", "searches for saddles and their ends with a learned potential, and not DFT, 4 runs (106 atoms): 765 to 1,043 s each on one shared H100.", "saddles from proposed paths, in r²SCAN at the searches' cutoff, in our DFT code, 2 runs (106 atoms): 1,794 to 5,475 s each on 8 vCPUs (Intel Xeon).", "single points in r²SCAN, with the search for lower states, in our DFT code, 8 runs (105 to 106 atoms): 119 to 672 s each on 8 vCPUs (AMD EPYC, AMD EPYC 9755, Intel Xeon).", "single points in r²SCAN, then r²SCAN+rVV10, then PBEsol, with the search for lower states, in our DFT code, 4 runs (106 atoms): 134 to 189 s each on 8 vCPUs (AMD EPYC 9755).", "single points in HSE06, then DD-PBE0, with the search for lower states, in our DFT code, 4 runs (106 atoms): 17 s each on one H100.", "relaxations of the film with the guest taken out, in r²SCAN at the searches' cutoff, in our DFT code, 2 runs (105 atoms): 315 to 616 s each on 4 vCPUs (AMD EPYC, AMD EPYC 9755)."]}